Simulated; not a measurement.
{"series": "On chlorides, heavier halides and chlorinated surfaces, a metal atom takes 2 H in exchange for the surface's halide", "what_changes": "the surface", "about": "These values are gathered from the members' own records, and the series may have further members that aren't given here. A pair of members is compared in the methods that have both. The methods disagree on it if two put it in opposite orders, each by more than any stated margin, and it's otherwise too close to tell if one is within that margin. Signs are counted likewise. A percentage is null where the mean size is within the margin. Agreement between methods doesn't show that they're right.", "quantities": [{"quantity": "the energy to take up the last ligand from its acid, in eV", "methods_and_checks": ["A model of a step in thermal atomic layer etching. Materials and reagents are varied systematically, so this pair needn't be a known or workable etch. Each value is the energy of its equation's right side less the left, so a large positive one is a very unfavourable step. What isn't in square brackets is a gas. Each gas is the one written molecule, though some would condense or form dimers, as those of Al and Ga do strongly. Plane-wave PAW DFT, with no zero-point terms. Learned potentials proposed the structures, r²SCAN+rVV10 converged them, and any other method is a single point on those. RPBE has no dispersion term, so can put a state that dispersion binds, as it does a large adsorbed molecule, far too high. This sort missed our check against the temperatures at which chlorosilanes and TiCl₄ begin to etch fluoride powders, which tests only an order. Over 17 cases, the energy of an atom's whole removal from one flat face in r²SCAN+rVV10 put 28 of 38 like pairs (74%) in the measured order, where the mark was 75% and chance gives 50%. Those cases rest on seven slabs, and no other ligand or sort of surface was tested. With two or more ligands on the atom, one search alone can miss a far lower form. "], "members": [{"member": "CoCl₂(10-14)", "note": "[Co with 1 H] + H₂ → [Co with 2 H] + HCl. With 2 H, 1 H lies under the surface, and no way there was calculated. So that state's energy isn't that of binding on top. By DFT, the surface with 2 H on its Co atom and 2 Cl fewer is metastable by about 0.2 eV. HSE06-D3(BJ), RPBE and rev-vdW-DF2 are less sure here. Its own record lists a doubt.", "r²SCAN+rVV10": 1.23, "HSE06-D3(BJ)": 1.9, "rev-vdW-DF2": 0.56, "RPBE": 0.18}, {"member": "CoCl₂(10-14) with one added CoCl₂ unit", "note": "[Co with 1 H] + H₂ → [Co with 2 H] + HCl. It starts from a rebuilt surface, 0.15 eV below the prepared one in r²SCAN+rVV10, in which the Co atom has moved 2.9 Å and has 4 Cl as neighbours. With 1 H, the Co atom has moved 3.8 Å from its place in the rebuilt surface. In r²SCAN+rVV10 another spin of the surface lies within 0.3 eV, which the other methods didn't calculate and may prefer. With 2 H, the Co atom has moved 3.2 Å from its place in the rebuilt surface. By DFT, the surface with 2 H on its Co atom and 2 Cl fewer is metastable by about 0.4 eV. HSE06-D3(BJ), RPBE and rev-vdW-DF2 are less sure here. Its own record lists a doubt.", "r²SCAN+rVV10": 1.19, "HSE06-D3(BJ)": 1.81, "RPBE": 0.37}, {"member": "CuCl₂(001)", "note": "[Cu with 1 H] + H₂ → [Cu with 2 H] + HCl. On the surface the Cu ion changes its valence. By a learned potential, the surface with 2 H on its Cu atom and 2 Cl fewer is metastable by about 1.1 eV. HSE06-D3(BJ), RPBE and rev-vdW-DF2 are less sure here. Its own record lists a doubt.", "r²SCAN+rVV10": 0.31, "HSE06-D3(BJ)": 0.33, "rev-vdW-DF2": 0.23, "RPBE": -0.3}, {"member": "GaN(0001), with three Cl for every four top Ga atoms", "note": "[Ga with 1 H] + H₂ → [Ga with 2 H] + HCl. With 1 H, 3 of the surface's own Cl have gone to new sites, and that state's energy includes this, on which the methods can differ much. With 2 H, the Ga atom has moved 5.0 Å from its site, and is already partly removed, with no bond left to the N of the crystal. By a learned potential, the surface with 2 H on its Ga atom and 2 Cl fewer is metastable by about 3.2 eV. Its own record lists a doubt.", "r²SCAN+rVV10": 4.04, "HSE06-D3(BJ)": 4.12, "rev-vdW-DF2": 3.81, "RPBE": 2.99, "ωB97M-V": 4.21}, {"member": "LaCl₃(10-10)", "note": "[La with 1 H] + H₂ → [La with 2 H] + HCl. With 2 H, a form with a ligand on a neighbouring atom may lie lower. With 2 H, 1 H lies under the surface, and no way there was calculated. So that state's energy isn't that of binding on top.", "r²SCAN+rVV10": 2.31, "HSE06-D3(BJ)": 2.24, "rev-vdW-DF2": 2.21, "RPBE": 1.67, "ωB97M-V": 2.28}, {"member": "MgCl₂(10-14)", "note": "[Mg with 1 H] + H₂ → [Mg with 2 H] + HCl. With 2 H, a form with a ligand on a neighbouring atom may lie lower. With 2 H, 1 H lies under the surface, and no way there was calculated. So that state's energy isn't that of binding on top.", "r²SCAN+rVV10": 2.28, "HSE06-D3(BJ)": 2.2, "rev-vdW-DF2": 2.14, "RPBE": 1.75, "ωB97M-V": 2.25}, {"member": "MnCl₂(10-14)", "note": "[Mn with 1 H] + H₂ → [Mn with 2 H] + HCl. By a learned potential, the surface with 2 H on its Mn atom and 2 Cl fewer is metastable by about 0.4 eV.", "r²SCAN+rVV10": 2.05, "HSE06-D3(BJ)": 1.99, "rev-vdW-DF2": 1.89, "RPBE": 1.5, "ωB97M-V": 2.06}, {"member": "NiCl₂(10-14)", "note": "[Ni with 1 H] + H₂ → [Ni with 2 H] + HCl. The Ni ion's spin changes, on which methods differ much. By DFT, the surface with 1 H on its Ni atom and 1 Cl fewer is metastable by about 0.3 eV. HSE06-D3(BJ) and rev-vdW-DF2 are less sure here. Its own record lists a doubt.", "rev-vdW-DF2": 0.45, "RPBE": 0.16}, {"member": "NiCl₂(10-14) with one added NiCl₂ unit", "note": "[Ni with 1 H] + H₂ → [Ni with 2 H] + HCl. It starts from a rebuilt surface, 0.07 eV below the prepared one in r²SCAN+rVV10, in which the Ni atom has moved 2.9 Å and has 4 Cl as neighbours. In r²SCAN+rVV10 another spin of the surface lies within 0.3 eV, which the other methods didn't calculate and may prefer. With 1 H, the Ni atom has moved 2.5 Å from its place in the rebuilt surface. HSE06-D3(BJ), RPBE and rev-vdW-DF2 are less sure here. Its own record lists a doubt.", "r²SCAN+rVV10": 0.66, "HSE06-D3(BJ)": 1.0, "rev-vdW-DF2": 0.73, "RPBE": 0.61}, {"member": "chlorinated monoclinic HfO₂(-111), with 9.2 Cl per nm²", "note": "[Hf with 1 H] + H₂ → [Hf with 2 H] + HCl. It starts from a rebuilt surface, 0.76 eV below the prepared one in r²SCAN+rVV10, in which the Hf atom has already come out onto the surface, 3.2 Å from its site, and has 5 Cl and 1 O as neighbours. Some O and Cl have also changed sites. With 1 H, 1 H lies under the surface, and no way there was calculated. So that state's energy isn't that of binding on top. With 1 H, 2 of the surface's own O have changed site. That state's energy includes this, on which the methods can differ much. With 1 H, the Hf atom has sunk back towards the slab, which undoes part of the rebuilding. With 2 H, a form with a ligand on a neighbouring atom may lie lower. With 2 H, 1 H lies under the surface, and no way there was calculated. So that state's energy isn't that of binding on top. With 2 H, 1 of the surface's own O has changed site. That state's energy includes this, on which the methods can differ much. With 2 H, the Hf atom has sunk back towards the slab, which undoes part of the rebuilding. Its own record lists a doubt.", "r²SCAN+rVV10": 1.31, "HSE06-D3(BJ)": 1.25, "ωB97M-V": 1.27}, {"member": "α-PdCl₂(110)", "note": "[Pd with 1 H] + H₂ → [Pd with 2 H] + HCl. By a learned potential, the surface with 2 H on its Pd atom and 2 Cl fewer is metastable by about 0.3 eV.", "r²SCAN+rVV10": 0.95, "HSE06-D3(BJ)": 0.97, "rev-vdW-DF2": 0.78, "RPBE": 0.32}]}, {"quantity": "the energy for the atom to leave with its ligands, in eV", "methods_and_checks": ["A model of a step in thermal atomic layer etching. Materials and reagents are varied systematically, so this pair needn't be a known or workable etch. Each value is the energy of its equation's right side less the left, so a large positive one is a very unfavourable step. What isn't in square brackets is a gas. Each gas is the one written molecule, though some would condense or form dimers, as those of Al and Ga do strongly. Plane-wave PAW DFT, with no zero-point terms. Learned potentials proposed the structures, r²SCAN+rVV10 converged them, and any other method is a single point on those. RPBE has no dispersion term, so can put a state that dispersion binds, as it does a large adsorbed molecule, far too high. This sort missed our check against the temperatures at which chlorosilanes and TiCl₄ begin to etch fluoride powders, which tests only an order. Over 17 cases, the energy of an atom's whole removal from one flat face in r²SCAN+rVV10 put 28 of 38 like pairs (74%) in the measured order, where the mark was 75% and chance gives 50%. Those cases rest on seven slabs, and no other ligand or sort of surface was tested. With two or more ligands on the atom, one search alone can miss a far lower form. "], "members": [{"member": "CoCl₂(10-14)", "note": "[Co with 2 H] → [vacancy] + CoH₂. With 2 H, 1 H lies under the surface, and no way there was calculated. So that state's energy isn't that of binding on top. By DFT, the surface with 2 H on its Co atom and 2 Cl fewer is metastable by about 0.2 eV. HSE06-D3(BJ), RPBE and rev-vdW-DF2 are less sure here. Its own record lists a doubt.", "r²SCAN+rVV10": 3.24, "HSE06-D3(BJ)": 2.52, "rev-vdW-DF2": 3.65, "RPBE": 2.84}, {"member": "CoCl₂(10-14) with one added CoCl₂ unit", "note": "[Co with 2 H] → [vacancy] + CoH₂. It starts from a rebuilt surface, 0.15 eV below the prepared one in r²SCAN+rVV10, in which the Co atom has moved 2.9 Å and has 4 Cl as neighbours. In r²SCAN+rVV10 another spin of the surface lies within 0.3 eV, which the other methods didn't calculate and may prefer. With 2 H, the Co atom has moved 3.2 Å from its place in the rebuilt surface. By DFT, the surface with 2 H on its Co atom and 2 Cl fewer is metastable by about 0.4 eV. HSE06-D3(BJ), RPBE and rev-vdW-DF2 are less sure here. Its own record lists a doubt.", "r²SCAN+rVV10": 2.42, "HSE06-D3(BJ)": 1.34, "RPBE": 2.18}, {"member": "CuCl₂(001)", "note": "[Cu with 2 H] → [vacancy] + CuH₂. On the surface the Cu ion changes its valence. By a learned potential, the surface with 2 H on its Cu atom and 2 Cl fewer is metastable by about 1.1 eV. HSE06-D3(BJ), RPBE and rev-vdW-DF2 are less sure here. Its own record lists a doubt.", "r²SCAN+rVV10": 4.73, "HSE06-D3(BJ)": 4.44, "rev-vdW-DF2": 4.41, "RPBE": 3.71}, {"member": "LaCl₃(10-10)", "note": "[La with 2 H] → [vacancy] + LaH₂Cl. With 2 H, a form with a ligand on a neighbouring atom may lie lower. With 2 H, 1 H lies under the surface, and no way there was calculated. So that state's energy isn't that of binding on top.", "r²SCAN+rVV10": 5.27, "HSE06-D3(BJ)": 5.37, "rev-vdW-DF2": 4.92, "RPBE": 3.45, "ωB97M-V": 5.63}, {"member": "MgCl₂(10-14)", "note": "[Mg with 2 H] → [vacancy] + MgH₂. With 2 H, a form with a ligand on a neighbouring atom may lie lower. With 2 H, 1 H lies under the surface, and no way there was calculated. So that state's energy isn't that of binding on top.", "r²SCAN+rVV10": 2.72, "HSE06-D3(BJ)": 2.75, "rev-vdW-DF2": 2.44, "RPBE": 2.0, "ωB97M-V": 2.62}, {"member": "MnCl₂(10-14)", "note": "[Mn with 2 H] → [vacancy] + MnH₂. By a learned potential, the surface with 2 H on its Mn atom and 2 Cl fewer is metastable by about 0.4 eV.", "r²SCAN+rVV10": 2.43, "HSE06-D3(BJ)": 2.54, "rev-vdW-DF2": 2.19, "RPBE": 1.54, "ωB97M-V": 2.5}, {"member": "NiCl₂(10-14)", "note": "[Ni with 2 H] → [vacancy] + NiH₂. In r²SCAN+rVV10 another spin of NiH₂ lies within 0.3 eV, which the other methods didn't calculate and may prefer. The Ni ion's spin changes, on which methods differ much. rev-vdW-DF2 is less sure here. Its own record lists a doubt.", "r²SCAN+rVV10": 3.44, "HSE06-D3(BJ)": 2.87, "rev-vdW-DF2": 3.87, "RPBE": 2.9}, {"member": "NiCl₂(10-14) with one added NiCl₂ unit", "note": "[Ni with 2 H] → [vacancy] + NiH₂. It starts from a rebuilt surface, 0.07 eV below the prepared one in r²SCAN+rVV10, in which the Ni atom has moved 2.9 Å and has 4 Cl as neighbours. In r²SCAN+rVV10 another spin of the surface lies within 0.3 eV, which the other methods didn't calculate and may prefer. In r²SCAN+rVV10 another spin of NiH₂ lies within 0.3 eV, which the other methods didn't calculate and may prefer. RPBE and rev-vdW-DF2 are less sure here. Its own record lists a doubt.", "r²SCAN+rVV10": 2.52, "rev-vdW-DF2": 3.01, "RPBE": 2.29}, {"member": "chlorinated monoclinic HfO₂(-111), with 9.2 Cl per nm²", "note": "[Hf with 2 H] → [vacancy] + HfH₂Cl₂. It starts from a rebuilt surface, 0.76 eV below the prepared one in r²SCAN+rVV10, in which the Hf atom has already come out onto the surface, 3.2 Å from its site, and has 5 Cl and 1 O as neighbours. Some O and Cl have also changed sites. With 2 H, a form with a ligand on a neighbouring atom may lie lower. With 2 H, 1 H lies under the surface, and no way there was calculated. So that state's energy isn't that of binding on top. With 2 H, 1 of the surface's own O has changed site. That state's energy includes this, on which the methods can differ much. With 2 H, the Hf atom has sunk back towards the slab, which undoes part of the rebuilding. Around the vacancy, 1 of the surface's own O has changed site. That state's energy includes this, on which the methods can differ much. Its own record lists a doubt.", "r²SCAN+rVV10": 4.25, "HSE06-D3(BJ)": 4.48, "rev-vdW-DF2": 3.65, "ωB97M-V": 4.3}, {"member": "α-PdCl₂(110)", "note": "[Pd with 2 H] → [vacancy] + PdH₂. By a learned potential, the surface with 2 H on its Pd atom and 2 Cl fewer is metastable by about 0.3 eV. In r²SCAN+rVV10 the vacancy can heal by 1.3 eV.", "r²SCAN+rVV10": 3.82, "HSE06-D3(BJ)": 3.82, "rev-vdW-DF2": 3.41, "RPBE": 1.98}]}, {"quantity": "the energy of the whole removal from this site, in eV", "methods_and_checks": ["A model of a step in thermal atomic layer etching. Materials and reagents are varied systematically, so this pair needn't be a known or workable etch. Each value is the energy of its equation's right side less the left, so a large positive one is a very unfavourable step. What isn't in square brackets is a gas. Each gas is the one written molecule, though some would condense or form dimers, as those of Al and Ga do strongly. Plane-wave PAW DFT, with no zero-point terms. Learned potentials proposed the structures, r²SCAN+rVV10 converged them, and any other method is a single point on those. RPBE has no dispersion term, so can put a state that dispersion binds, as it does a large adsorbed molecule, far too high. This sort missed our check against the temperatures at which chlorosilanes and TiCl₄ begin to etch fluoride powders, which tests only an order. Over 17 cases, the energy of an atom's whole removal from one flat face in r²SCAN+rVV10 put 28 of 38 like pairs (74%) in the measured order, where the mark was 75% and chance gives 50%. Those cases rest on seven slabs, and no other ligand or sort of surface was tested. With two or more ligands on the atom, one search alone can miss a far lower form. "], "members": [{"member": "CoCl₂(10-14)", "note": "[surface] + 2 H₂ → [vacancy] + CoH₂ + 2 HCl. HSE06-D3(BJ), RPBE and rev-vdW-DF2 are less sure here. Its own record lists a doubt.", "r²SCAN+rVV10": 6.22, "HSE06-D3(BJ)": 6.17, "rev-vdW-DF2": 5.38, "RPBE": 3.94, "ωB97M-V": 6.28}, {"member": "CoCl₂(10-14) with one added CoCl₂ unit", "note": "[surface] + 2 H₂ → [vacancy] + CoH₂ + 2 HCl. It starts from a rebuilt surface, 0.15 eV below the prepared one in r²SCAN+rVV10, in which the Co atom has moved 2.9 Å and has 4 Cl as neighbours. HSE06-D3(BJ), RPBE and rev-vdW-DF2 are less sure here. Its own record lists a doubt.", "r²SCAN+rVV10": 4.93, "HSE06-D3(BJ)": 4.52, "rev-vdW-DF2": 4.7, "RPBE": 3.43, "ωB97M-V": 4.5}, {"member": "CuCl₂(001)", "note": "[surface] + 2 H₂ → [vacancy] + CuH₂ + 2 HCl. HSE06-D3(BJ), RPBE and rev-vdW-DF2 are less sure here. Its own record lists a doubt.", "r²SCAN+rVV10": 6.1, "HSE06-D3(BJ)": 6.01, "rev-vdW-DF2": 5.16, "RPBE": 3.5}, {"member": "LaCl₃(10-10)", "note": "[surface] + 2 H₂ → [vacancy] + LaH₂Cl + 2 HCl.", "r²SCAN+rVV10": 9.93, "HSE06-D3(BJ)": 9.87, "rev-vdW-DF2": 9.37, "RPBE": 6.89, "ωB97M-V": 10.23}, {"member": "MgCl₂(10-14)", "note": "[surface] + 2 H₂ → [vacancy] + MgH₂ + 2 HCl.", "r²SCAN+rVV10": 7.29, "HSE06-D3(BJ)": 7.16, "rev-vdW-DF2": 6.71, "RPBE": 5.57, "ωB97M-V": 7.08}, {"member": "MnCl₂(10-14)", "note": "[surface] + 2 H₂ → [vacancy] + MnH₂ + 2 HCl.", "r²SCAN+rVV10": 6.53, "HSE06-D3(BJ)": 6.48, "rev-vdW-DF2": 5.99, "RPBE": 4.58, "ωB97M-V": 6.53}, {"member": "NiCl₂(10-14)", "note": "[surface] + 2 H₂ → [vacancy] + NiH₂ + 2 HCl. In r²SCAN+rVV10 another spin of NiH₂ lies within 0.3 eV, which the other methods didn't calculate and may prefer. rev-vdW-DF2 is less sure here. Its own record lists a doubt.", "r²SCAN+rVV10": 6.51, "HSE06-D3(BJ)": 6.17, "rev-vdW-DF2": 5.79, "RPBE": 4.23, "ωB97M-V": 6.29}, {"member": "NiCl₂(10-14) with one added NiCl₂ unit", "note": "[surface] + 2 H₂ → [vacancy] + NiH₂ + 2 HCl. It starts from a rebuilt surface, 0.07 eV below the prepared one in r²SCAN+rVV10, in which the Ni atom has moved 2.9 Å and has 4 Cl as neighbours. In r²SCAN+rVV10 another spin of NiH₂ lies within 0.3 eV, which the other methods didn't calculate and may prefer. RPBE and rev-vdW-DF2 are less sure here. Its own record lists a doubt.", "r²SCAN+rVV10": 4.63, "HSE06-D3(BJ)": 4.31, "rev-vdW-DF2": 4.07, "RPBE": 2.97, "ωB97M-V": 4.32}, {"member": "chlorinated monoclinic HfO₂(-111), with 9.2 Cl per nm²", "note": "[surface] + 2 H₂ → [vacancy] + HfH₂Cl₂ + 2 HCl. It starts from a rebuilt surface, 0.76 eV below the prepared one in r²SCAN+rVV10, in which the Hf atom has already come out onto the surface, 3.2 Å from its site, and has 5 Cl and 1 O as neighbours. Some O and Cl have also changed sites. Around the vacancy, 1 of the surface's own O has changed site. That state's energy includes this, on which the methods can differ much. Its own record lists a doubt.", "r²SCAN+rVV10": 6.51, "HSE06-D3(BJ)": 6.5, "rev-vdW-DF2": 5.94, "RPBE": 3.84, "ωB97M-V": 6.43}, {"member": "α-PdCl₂(110)", "note": "[surface] + 2 H₂ → [vacancy] + PdH₂ + 2 HCl. In r²SCAN+rVV10 the vacancy can heal by 1.3 eV.", "r²SCAN+rVV10": 5.7, "HSE06-D3(BJ)": 5.71, "rev-vdW-DF2": 4.98, "RPBE": 2.56}], "agreement": {"margin": 0.03, "all methods but RPBE": {"on_each_member's_sign": {"agree": 10, "disagree": 0}, "on_each_pair's_order": {"agree": 41, "disagree": 0, "too_close_to_tell": 4}}, "all methods": {"on_each_member's_sign": {"agree": 10, "disagree": 0}, "on_each_pair's_order": {"agree": 38, "disagree": 4, "too_close_to_tell": 3}}, "HSE06-D3(BJ) against r²SCAN+rVV10": {"on_each_member's_sign": {"agree": 10, "disagree": 0}, "on_each_pair's_order": {"agree": 41, "disagree": 0, "too_close_to_tell": 4}, "mean_difference": -0.145, "mean_absolute_difference_as_percent_of_the_mean_size": 2.3, "mean_absolute_difference_in_changes_between_members_as_percent_of_their_mean_size": 11.0}, "rev-vdW-DF2 against r²SCAN+rVV10": {"on_each_member's_sign": {"agree": 10, "disagree": 0}, "on_each_pair's_order": {"agree": 42, "disagree": 0, "too_close_to_tell": 3}, "mean_difference": -0.626, "mean_absolute_difference_as_percent_of_the_mean_size": 9.7, "mean_absolute_difference_in_changes_between_members_as_percent_of_their_mean_size": 14.0}, "ωB97M-V against r²SCAN+rVV10": {"on_each_member's_sign": {"agree": 8, "disagree": 0}, "on_each_pair's_order": {"agree": 24, "disagree": 0, "too_close_to_tell": 4}, "mean_difference": -0.111, "mean_absolute_difference_as_percent_of_the_mean_size": 3.1, "mean_absolute_difference_in_changes_between_members_as_percent_of_their_mean_size": 15.6}, "RPBE against r²SCAN+rVV10": {"on_each_member's_sign": {"agree": 10, "disagree": 0}, "on_each_pair's_order": {"agree": 39, "disagree": 3, "too_close_to_tell": 3}, "mean_difference": -2.28, "mean_absolute_difference_as_percent_of_the_mean_size": 35.5, "mean_absolute_difference_in_changes_between_members_as_percent_of_their_mean_size": 44.5}}}, {"quantity": "the energy of the whole removal from the bulk crystal, in eV", "methods_and_checks": ["A model of a step in thermal atomic layer etching. Materials and reagents are varied systematically, so this pair needn't be a known or workable etch. Each value is the energy of its equation's right side less the left, so a large positive one is a very unfavourable step. What isn't in square brackets is a gas. Each gas is the one written molecule, though some would condense or form dimers, as those of Al and Ga do strongly. Plane-wave PAW DFT, with no zero-point terms. Learned potentials proposed the structures, r²SCAN+rVV10 converged them, and any other method is a single point on those. RPBE has no dispersion term, so can put a state that dispersion binds, as it does a large adsorbed molecule, far too high. This sort missed our check against the temperatures at which chlorosilanes and TiCl₄ begin to etch fluoride powders, which tests only an order. Over 17 cases, the energy of an atom's whole removal from one flat face in r²SCAN+rVV10 put 28 of 38 like pairs (74%) in the measured order, where the mark was 75% and chance gives 50%. Those cases rest on seven slabs, and no other ligand or sort of surface was tested. With two or more ligands on the atom, one search alone can miss a far lower form. "], "members": [{"member": "CoCl₂(10-14)", "note": "[Co's share of the crystal] + 2 H₂ → CoH₂ + 2 HCl. It doesn't depend on the face. Its own record lists a doubt.", "r²SCAN+rVV10": 5.67, "HSE06-D3(BJ)": 5.49, "rev-vdW-DF2": 5.15, "RPBE": 3.83, "ωB97M-V": 5.55}, {"member": "CoCl₂(10-14) with one added CoCl₂ unit", "note": "[Co's share of the crystal] + 2 H₂ → CoH₂ + 2 HCl. It doesn't depend on the face. Its own record lists a doubt.", "r²SCAN+rVV10": 5.67, "HSE06-D3(BJ)": 5.49, "rev-vdW-DF2": 5.15, "RPBE": 3.83, "ωB97M-V": 5.55}, {"member": "CuCl₂(001)", "note": "[Cu's share of the crystal] + 2 H₂ → CuH₂ + 2 HCl. It doesn't depend on the face. Its own record lists a doubt.", "r²SCAN+rVV10": 4.55, "HSE06-D3(BJ)": 4.41, "rev-vdW-DF2": 3.94, "RPBE": 2.78}, {"member": "LaCl₃(10-10)", "note": "[La's share of the crystal] + 2 H₂ → LaH₂Cl + 2 HCl. It doesn't depend on the face.", "r²SCAN+rVV10": 8.49, "HSE06-D3(BJ)": 8.42, "rev-vdW-DF2": 8.05, "RPBE": 6.17, "ωB97M-V": 8.59}, {"member": "MgCl₂(10-14)", "note": "[Mg's share of the crystal] + 2 H₂ → MgH₂ + 2 HCl. It doesn't depend on the face.", "r²SCAN+rVV10": 6.61, "HSE06-D3(BJ)": 6.47, "rev-vdW-DF2": 6.05, "RPBE": 5.11, "ωB97M-V": 6.39}, {"member": "MnCl₂(10-14)", "note": "[Mn's share of the crystal] + 2 H₂ → MnH₂ + 2 HCl. It doesn't depend on the face.", "r²SCAN+rVV10": 6.01, "HSE06-D3(BJ)": 5.88, "rev-vdW-DF2": 5.57, "RPBE": 4.37, "ωB97M-V": 5.91}, {"member": "NiCl₂(10-14)", "note": "[Ni's share of the crystal] + 2 H₂ → NiH₂ + 2 HCl. In r²SCAN+rVV10 another spin of NiH₂ lies within 0.3 eV, which the other methods didn't calculate and may prefer. It doesn't depend on the face. Its own record lists a doubt.", "r²SCAN+rVV10": 5.7, "HSE06-D3(BJ)": 5.43, "rev-vdW-DF2": 5.07, "RPBE": 3.73, "ωB97M-V": 5.45}, {"member": "NiCl₂(10-14) with one added NiCl₂ unit", "note": "[Ni's share of the crystal] + 2 H₂ → NiH₂ + 2 HCl. In r²SCAN+rVV10 another spin of NiH₂ lies within 0.3 eV, which the other methods didn't calculate and may prefer. It doesn't depend on the face. Its own record lists a doubt.", "r²SCAN+rVV10": 5.7, "HSE06-D3(BJ)": 5.43, "rev-vdW-DF2": 5.07, "RPBE": 3.73, "ωB97M-V": 5.45}, {"member": "α-PdCl₂(110)", "note": "[Pd's share of the crystal] + 2 H₂ → PdH₂ + 2 HCl. It doesn't depend on the face.", "r²SCAN+rVV10": 3.41, "HSE06-D3(BJ)": 3.16, "rev-vdW-DF2": 3.05, "RPBE": 1.67}], "agreement": {"margin": 0.03, "all methods but RPBE": {"on_each_member's_sign": {"agree": 9, "disagree": 0}, "on_each_pair's_order": {"agree": 30, "disagree": 0, "too_close_to_tell": 6}}, "all methods": {"on_each_member's_sign": {"agree": 9, "disagree": 0}, "on_each_pair's_order": {"agree": 30, "disagree": 0, "too_close_to_tell": 6}}, "HSE06-D3(BJ) against r²SCAN+rVV10": {"on_each_member's_sign": {"agree": 9, "disagree": 0}, "on_each_pair's_order": {"agree": 30, "disagree": 0, "too_close_to_tell": 6}, "mean_difference": -0.181, "mean_absolute_difference_as_percent_of_the_mean_size": 3.1, "mean_absolute_difference_in_changes_between_members_as_percent_of_their_mean_size": 5.4}, "rev-vdW-DF2 against r²SCAN+rVV10": {"on_each_member's_sign": {"agree": 9, "disagree": 0}, "on_each_pair's_order": {"agree": 30, "disagree": 0, "too_close_to_tell": 6}, "mean_difference": -0.523, "mean_absolute_difference_as_percent_of_the_mean_size": 9.1, "mean_absolute_difference_in_changes_between_members_as_percent_of_their_mean_size": 7.5}, "ωB97M-V against r²SCAN+rVV10": {"on_each_member's_sign": {"agree": 7, "disagree": 0}, "on_each_pair's_order": {"agree": 15, "disagree": 0, "too_close_to_tell": 6}, "mean_difference": -0.137, "mean_absolute_difference_as_percent_of_the_mean_size": 2.6, "mean_absolute_difference_in_changes_between_members_as_percent_of_their_mean_size": 13.6}, "RPBE against r²SCAN+rVV10": {"on_each_member's_sign": {"agree": 9, "disagree": 0}, "on_each_pair's_order": {"agree": 30, "disagree": 0, "too_close_to_tell": 6}, "mean_difference": -1.84, "mean_absolute_difference_as_percent_of_the_mean_size": 32.0, "mean_absolute_difference_in_changes_between_members_as_percent_of_their_mean_size": 17.6}}}]}